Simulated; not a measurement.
{"formula": "K", "space_group": "Im-3m", "property": "the elastic constants, and the bulk, shear and Young's moduli, in HSE06+D3", "method": {"name": "small strains in HSE06, starting from the crystal as relaxed in HSE06+D3", "program": "dft", "run_in": "HSE06+D3", "as_run": ["The DFT code strained the relaxed crystal in HSE06+D3. Its stresses are corrected for a coarse k-mesh by runs of r²SCAN+rVV10. r²SCAN has next to no gap there, so that correction is rough."], "in_general": "The crystal is relaxed in HSE06, with D3 dispersion if its ground state is in HSE06+D3 or has layers, chains or molecules, and strained slightly along each independent direction, in its magnetic order. Each cell's atoms are relaxed on a coarse k-mesh, and r²SCAN's change of stress on a fine one corrects for that, except in magnetic, correlated or nearly gapless insulators. The moduli are Hill's means at 0 K. The DFT code relaxes the crystal and each strained cell's atoms, and gives the stresses. Our own scripts combine them and fit the constants.", "caveats": ["Those differ slightly, which adds to the error of any difference between the runs, and can by itself fail a check."]}, "caution": "Some of these results are doubtful; see the notes after them.", "values": {"bulk_modulus_in_HSE06+D3_in_GPa": 4, "shear_modulus_in_HSE06+D3_in_GPa": 2, "Young's_modulus_in_HSE06+D3_in_GPa": 4}, "structure": {"cell": {"a": 5.152}, "sites": [["K", "2a", 0, 0, 0]], "relaxed_in": "HSE06+D3", "starting_structure": "a measured one from the Crystallography Open Database"}, "notes_on_the_results": {"notes": ["The DFT code strained the relaxed crystal in HSE06+D3. Its stresses are corrected for a coarse k-mesh by runs of r²SCAN+rVV10. r²SCAN has next to no gap there, so that correction is rough.", "Elastic constants in GPa (atoms relaxed under strains of about 2%): C₁₁ = 5.0, C₁₂ = 3.9, C₄₄ = 3.3.", "A polycrystal, by Hill's mean: bulk modulus 4.3 GPa, shear modulus 1.7 GPa, Young's modulus 4.4 GPa, Poisson's ratio 0.33. The crystal is so anisotropic that the mean is only a rough guide, since Reuss's and Voigt's bounds put the shear modulus between 1.1 and 2.2 GPa.", "With 1,000 k-points on the coarse mesh in place of 729, the bulk and shear moduli are 4.3 and 1.5 GPa, and single strains' stiffnesses move by up to 19%.", "Held at the hybrid's lattice and not its own, and with its atoms relaxed, r²SCAN+rVV10 gives a bulk modulus of 4.9 GPa and a shear modulus of 1.5 GPa."], "on_the_method": {"caveats": ["With 1,000 k-points on the coarse mesh in place of 729, the bulk and shear moduli are 4.3 and 1.5 GPa, and single strains' stiffnesses move by up to 19%."]}}, "run_times": {"this_calculation": ["r²SCAN+rVV10 relaxation in a fixed cell for the elastic constants (1 atom, 18×18×18 k-mesh, 1 step): 4 s on 4 vCPUs (AMD EPYC).", "r²SCAN+rVV10 relaxation in a fixed cell for the elastic constants, 2 runs (1 atom, 18×18×18 k-mesh, 1 step): 4 to 9 s each on 16 vCPUs (AMD EPYC).", "HSE06+D3 relaxation in a fixed cell for the elastic constants, 2 runs (1 atom, 9×9×9 k-mesh, 1 step): 15 to 27 s each on 16 vCPUs (AMD EPYC).", "r²SCAN+rVV10 single point for the elastic constants, 4 runs (1 atom): from 4 s (9×9×9 k-mesh) to 4 s (10×10×10 k-mesh) on 4 vCPUs (AMD EPYC), summing to 16 s.", "r²SCAN+rVV10 single point for the elastic constants, 2 runs (1 atom, 18×18×18 k-mesh): 7 s each on 4 vCPUs (AMD EPYC).", "HSE06+D3 single point for the elastic constants, 2 runs (1 atom, 10×10×10 k-mesh): 21 to 25 s each on 16 vCPUs (AMD EPYC).", "Together these used 29 vCPU-minutes."]}}